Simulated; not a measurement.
{"formula": "GdAlO3", "space_group": "Pm-3m", "property": "orbital make-up of the electronic states", "method": {"name": "r²SCAN, with Löwdin's projections of the states", "program": "our DFT code", "known_error": "In our tests on 61 crystals, our DFT code and VASP agreed within 0.05 eV on a centre and 1 point on a share nine times in ten, but another choice of orbitals often changes a share by 10 to 60% of itself, and typically moves a centre by 0.1 eV, or by 0.3 for an early metal's d and 0.7 for a metal's p."}, "notes": ["Our DFT code projects the states on free atoms' orbitals, made orthogonal by Löwdin's method, and our own script averages over energy, so counts and shares are approximate.", "A shell's centre is the mean energy of the middle 80% of its filled states, over all its element's atoms, and its marks are the means around their 10% and 90% points. Its count includes its share of the bonds, so a formally empty shell has one too.", "What a shell has below the lowest energy that is counted, as in the 2s bands of N, O and F, is left out, so its count can be short.", "r²SCAN puts Gd's filled 4f states about 3 eV too high, and its empty ones too low.", "Energies are from the valence-band top, and states are counted down to −12 eV. A shell may have gaps between its marks, so its centre is a mean and needn't be a level. Weight in a distant band can pull a mark far out, and the centre too.", "The shares of the highest filled and the lowest empty state are means over any states that are degenerate with them. Those within 0.3 eV can differ, since a flatter band nearby can outweigh that state.", "The rest of the states lies in shells that aren't named, such as most elements' outer s, or in no orbital, as between the atoms. Most metals' empty p shells aren't projected on, so their neighbours' counts and shares take in part of that weight.", "The d shell of Gd is wide enough to take in part of the neighbours' states, so its weight in the filled states can be too high.", "These states are calculated without spin–orbit coupling, which would split Gd 4f.", "The remaining notes are on the crystal's structure and ground state.", "The gap in r²SCAN is typically 20 to 30% too narrow, by our tests.", "r²SCAN can choose the wrong magnetic order, or give one to a crystal that really has none."], "values": {"filled_shells": {"Gd 5d": {"electrons_per_atom": 1.1, "centre_eV": -3.12, "lower_mark_eV": -5.3, "upper_mark_eV": -1.1}, "Gd 4f": {"electrons_per_atom": 7.1, "centre_eV": -3.68, "lower_mark_eV": -3.9, "upper_mark_eV": -3.4}, "Al 3p": {"electrons_per_atom": 0.6, "centre_eV": -4.54, "lower_mark_eV": -6.1, "upper_mark_eV": -2.5}, "O 2p": {"electrons_per_atom": 5.1, "centre_eV": -2.73, "lower_mark_eV": -5.4, "upper_mark_eV": -0.8}}, "shares_within_0.3_eV_of_the_valence_band_top_percent": {"O 2p": 94, "Gd 4f": 3, "Gd 5d": 2, "the rest": 1}, "shares_within_0.3_eV_of_the_conduction_band_bottom_percent": {"Gd 4f": 97, "Gd 5d": 1, "O 2p": 1, "the rest": 1}, "shares_of_the_highest_filled_state_percent": {"O 2p": 96, "Gd 4f": 4, "the rest": 1}, "shares_of_the_lowest_empty_state_percent": {"Gd 4f": 95, "Gd 5d": 4, "the rest": 1}}, "structure": {"cell": {"a": 3.705}, "sites": [["Gd", "1a", 0, 0, 0], ["Al", "1b", 0.5, 0.5, 0.5], ["O", "3c", 0, 0.5, 0.5]], "relaxed_in": "r²SCAN", "starting_structure": "a calculated one from the Materials Project"}, "ground_state": {"method": "r²SCAN", "program": "our DFT code", "energy_above_hull_meV_per_atom": 70, "magnetic_order": "antiferromagnetic"}, "notes_on_the_results": {"notes": ["The remaining notes are on the crystal's structure and ground state.", "The crystal lies 70 meV per atom above another structure of this formula, a measured one (COD 2014561) in space group Pnma."]}, "run_times": {"this_property": ["Our DFT code, r²SCAN single point with density of states (10 atoms, 6×6×6 k-mesh, 13×13×13 k-mesh for the density of states, spin-polarised): 8 s on 16 vCPUs (AMD EPYC)."]}}